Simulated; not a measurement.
{"formula": "Ba2GaZrTe5", "space_group": "Cmc2_1", "property": "relaxed structure and formation energy", "method": {"name": "r²SCAN+rVV10", "program": "dft"}, "notes": ["A learned potential took the relaxation's first steps, and DFT finished it. No distortion of lower symmetry was looked for, except any that an order of spins or orbitals brings, so the crystal may be unstable against one.", "The values with spin–orbit coupling rest on a further run, with no atom moved and the spins started along c. All the others leave it out.", "The hull is built from a list of measured and predicted phases of these elements, in the same method. Most of those were relaxed by a learned potential and then loosely by DFT, which in a few left the potential's cell as it was.", "In our tests the cohesive energies of 22 transition metals missed by 0.4 eV per atom on average, and a compound carries its elements' errors in proportion.", "The states at the Fermi level are averaged over about 0.1 eV.", "A label such as Ba1 counts that element's sites, in the structure's order.", "The formation energy is relative to bcc Ba, α-Ga, ω-Zr (lower in r²SCAN+rVV10 than its usual form) and trigonal Te.", "Our list of phases has no other structure of this formula, so none was compared."], "caution": "Some of these results are doubtful; see the notes after them.", "values": {"formation_energy_eV_per_atom": -1.323, "energy_above_hull_meV_per_atom": 62, "cohesive_energy_eV_per_atom": 4.21, "band_gap_eV": 0.0, "states_at_fermi_level_per_eV_per_atom": 0.32, "unenhanced_sommerfeld_coefficient_mJ_per_K2_per_mol_of_atoms": 0.75, "density_g_per_cm3": 5.79, "volume_Å3_per_atom": 34.18, "magnetic_order": "antiferromagnetic", "kind_of_order_is_decided_in_this_method": false, "net_moment_μB_per_formula_unit": 0.0, "formation_energy_with_spin_orbit_eV_per_atom": -1.316, "band_gap_with_spin_orbit_eV": 0.0, "states_at_fermi_level_with_spin_orbit_per_eV_per_atom": 0.32, "dimensions_of_bonding": 3, "is_polar": true, "nearest_neighbours_Å": {"Ga–Te": 2.59, "Zr–Te": 2.84, "Ba–Te": 3.45}, "neighbours": {"Ba1": "8 Te at 3.46 to 4.00 Å", "Ba2": "8 Te (7 at 3.45 to 3.63 and 1 at 4.10 Å) [1 more Te at 4.73 Å]", "Ga": "4 Te (1 at 2.59, 2 at 2.68 and 1 at 2.75 Å) [GaTe₄, with angles of 99, 103, 115 and 116°]", "Zr": "6 Te at 2.84 to 3.08 Å [ZrTe₆ octahedron, angles 82 to 100°]", "Te1": "2 Ga at 2.68 Å (115° apart), 1 Zr at 3.08 Å and 2 Ba at 4.00 and 4.10 Å", "Te2": "2 Zr at 2.96 Å (100° apart) and 3 Ba at 3.46 Å", "Te3": "1 Ga at 2.75 Å, 2 Zr at 3.04 Å and 3 Ba (1 at 3.63 and 2 at 3.64 Å)", "Te4": "1 Zr at 2.84 Å and 4 Ba (2 at 3.47 and 2 at 3.49 Å)", "Te5": "1 Ga at 2.59 Å and 4 Ba (2 at 3.45 and 2 at 3.48 Å)"}, "shortest_distances_of_other_pairs_Å": {"Ga–Zr": 3.86}, "lowest_mixture_of_other_formulas": [{"formula": "BaZrTe3", "space_group": "Pnma", "share_of_atoms": 0.556, "formation_energy_eV_per_atom": -1.481, "structure_is_from": "Alexandria"}, {"formula": "BaTe", "space_group": "Fm-3m", "share_of_atoms": 0.222, "formation_energy_eV_per_atom": -2.114, "structure_is_from": "the Materials Project"}, {"formula": "GaTe", "space_group": "C2/m", "share_of_atoms": 0.222, "formation_energy_eV_per_atom": -0.416, "structure_is_from": "the Materials Project"}], "energy_above_that_mixture_meV_per_atom": 62}, "structure": {"cell": {"a": 4.521, "b": 19.757, "c": 13.776}, "sites": [["Ba", "4a", 0, 0.121, 0], ["Ba", "4a", 0, 0.1298, 0.3777], ["Ga", "4a", 0, 0.4409, 0.2565], ["Zr", "4a", 0, 0.2065, 0.6725], ["Te", "4a", 0, 0.0512, 0.653], ["Te", "4a", 0, 0.2947, 0.0343], ["Te", "4a", 0, 0.3087, 0.3186], ["Te", "4a", 0, 0.35, 0.6868], ["Te", "4a", 0, 0.4983, 0.9232]], "relaxed_in": "r²SCAN+rVV10", "before_relaxation": {"source": "a calculated one from the Alexandria database", "space_group": "Cmc2_1", "cell": {"a": 4.563, "b": 20.18, "c": 13.912}, "sites": [["Ba", "4a", 0, 0.1196, 0], ["Ba", "4a", 0, 0.1293, 0.3788], ["Ga", "4a", 0, 0.4394, 0.2511], ["Zr", "4a", 0, 0.2086, 0.6711], ["Te", "4a", 0, 0.0583, 0.6459], ["Te", "4a", 0, 0.2913, 0.0332], ["Te", "4a", 0, 0.3079, 0.3157], ["Te", "4a", 0, 0.3501, 0.6866], ["Te", "4a", 0, 0.4991, 0.9193]]}}, "notes_on_the_results": {"notes": ["Through its 8 Te, Ba1 shares faces with 3 Ba, edges with 3 Ba, 2 Ga and 3 Zr, and corners with 4 Ba, 2 Ga and 3 Zr. Through its 8 Te, Ba2 shares faces with 3 Ba and 1 Zr, edges with 3 Ba and 2 Zr, and corners with 4 Ba, 5 Ga and 2 Zr. Through its 4 Te, Ga shares edges with 2 Ba and 2 Zr, and corners with 7 Ba and 2 Ga (Ga–Te–Ga 115°). Through its 6 Te, Zr shares a face with 1 Ba, edges with 5 Ba, 2 Ga and 2 Zr, and corners with 5 Ba.", "The magnetic order is undecided, since the lowest states are too close to rank with confidence. DFT often gives a metal weak moments that the real one lacks, so this one's may not be real."], "on_the_method": {"known_error": "On compounds with a large volume per atom in our tests, it missed measured formation enthalpies by 0.06 eV per atom and volumes by 1.7% on average. Its competing phases and elements may have used any of our builds. Put on one zero, their energies agreed within 0.13 meV per atom in nine of ten, but about one magnetic run in fifty ended in another state."}}, "run_times": {"relaxation_and_ground_state": ["The learned potential PET-MAD, first guess at the structure, which DFT may not use (18 atoms): 16 s on 4 vCPUs (AMD EPYC).", "r²SCAN+rVV10 single point (18 atoms, 20 k-points, spin-polarised): 54 s on 4 vCPUs (AMD EPYC).", "r²SCAN+rVV10 single point, 15 runs: from 10 s (18 atoms, 81 k-points, light settings) to 1.9 min (36 atoms, 80 k-points, spin-polarised) on 16 vCPUs (AMD EPYC), summing to 13 min.", "r²SCAN+rVV10 relaxation, 2 runs (spin-polarised): 89 s (18 atoms, 81 k-points, 6 steps) and 4.6 min (36 atoms, 32 k-points, 7 steps) on 16 vCPUs (AMD EPYC).", "r²SCAN+rVV10 single point with band energies (36 atoms, 80 k-points, bands at 98 k-points, spin-polarised): 4.2 min on 16 vCPUs (AMD EPYC).", "r²SCAN+rVV10 single point with density of states (36 atoms, 20 k-points, 160-point k-mesh for the density of states, spin-polarised): 94 s on 16 vCPUs (AMD EPYC).", "r²SCAN+rVV10+SOC single point with density of states (36 atoms, 20 k-points, 160-point k-mesh for the density of states): 6.9 min on 16 vCPUs (AMD EPYC).", "Together these used 8.6 vCPU-hours."]}}